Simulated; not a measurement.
{"material": "amorphous Ta₀.₉Ge₀.₁O₂.₄₅ on GaN", "family": "amorphous insulators on GaN and silicon carbide", "design": {"channel": "GaN", "host": "Ta", "guest": "Ge", "share": 0.1, "nitrogen": 0}, "what": "one cell of amorphous Ta₀.₉Ge₀.₁O₂.₄₅", "formula": "Ta26Ge3O71", "method": "Quenched from the melt with the learned potential PET-MAD, which also gave the vibrations, and relaxed with its cell in r²SCAN (our DFT code). The gap with vibrations is from one snapshot, so its difference from the gap at rest is noisy. A gap is at Γ. It passes over one filled level for every 20 anions, and up to as many empty ones that are spread over fewer than ten atoms. The optical permittivity is from r²SCAN in VASP.", "check_against_measurements": {"summary": "Barriers for holes were compared with 18 photoemission values from three groups, mostly of simple oxides on GaN. A change of insulator within one group's values was 0.63 eV off, against 1.03 eV for predicting no change, but among the metal oxides alone it was hardly better than predicting no change. Barriers for electrons failed the same check (1.6 eV off, no better than no change), and oxynitrides, the interface's own dipole and the other properties are unchecked.", "properties": {"barrier for holes": {"bar": "missed, with an error in a change of 0.63 eV, where 0.5 was allowed and predicting no change gives 1.03", "least_change_taken_as_resolved": "0.65 eV"}}, "failed": {"barrier for electrons": "an error in a change of 1.63 eV, against a bar of 0.50 and 1.60 for predicting no change"}}, "known_limit": "Against 12 measured cases on GaN and SiC, ten of this method's conduction edges were within about 0.8 eV, as often high as low. MgO's was about 3 eV too low, and that of an oxide of Al and Ti 1.5 eV too high. So a change in the barrier for electrons between insulators was no better than predicting none.", "caveats": ["By our own rule, a cell is partly crystallised if its cations' strongest Bragg peak is over half a perfect crystal's. Glassy ones have 0.15 to 0.4 of it, and some lie between.", "The hybrid's gaps of these glasses can miss those of real films by about 2 eV either way. Silica's is 9.9 eV against a measured 8.9 (Afanas'ev and Stesmans, 2000), and MgO's barriers on GaN are 2.3 eV for holes and 0.1 for electrons, against a measured 1.2 and 2.8 (Supardan and colleagues, 2019)."], "quench_ps": 14.4, "partly_crystallised": false, "density_g_cm3": 6.929, "optical_permittivity_zz": 4.088, "gap_ev": {"r2scan": 4.135, "hse06": 5.198, "dielectric_dependent_pbe0": 5.916, "dielectric_dependent_pbe0_with_vibrations": 5.554}, "cations": {"Ge": {"anions_around": 4.0, "median_bond_angstrom": 1.743}, "Ta": {"anions_around": 5.577, "median_bond_angstrom": 1.943}}, "largest_force_left_ev_angstrom": 0.049, "structure_from_learned_potential": {"lattice_angstrom": [[11.327, 0.0, 0.0], [0.0, 11.327, 0.0], [0.0, 0.0, 11.327]], "sites_fractional": [["O", 0.8792, 0.5051, 0.8081], ["Ta", 0.7751, 0.4859, 0.9282], ["Ta", 0.6632, 0.6566, 0.5615], ["O", 0.0449, 0.7111, 0.2854], ["Ta", 0.3178, 0.6227, 0.4442], ["O", 0.7031, 0.0428, 0.337], ["O", 0.8933, 0.4041, 0.5984], ["Ta", 0.4186, 0.9988, 0.1538], ["O", 0.1956, 0.8261, 0.8665], ["O", 0.7317, 0.6357, 0.9755], ["Ta", 0.953, 0.26, 0.5397], ["O", 0.7477, 0.8837, 0.9686], ["O", 0.3121, 0.9176, 0.5558], ["O", 0.9739, 0.8249, 0.5428], ["O", 0.8885, 0.9395, 0.3136], ["Ta", 0.9646, 0.5517, 0.6549], ["O", 0.374, 0.5197, 0.5613], ["O", 0.9429, 0.1789, 0.6829], ["Ta", 0.4432, 0.8892, 0.4391], ["O", 0.3381, 0.7764, 0.3692], ["O", 0.5297, 0.3688, 0.6842], ["Ta", 0.6772, 0.1015, 0.5101], ["O", 0.3459, 0.5097, 0.1242], ["O", 0.5398, 0.7654, 0.8998], ["O", 0.2784, 0.9061, 0.1614], ["O", 1.0, 0.5846, 0.4948], ["O", 0.792, 0.9862, 0.5662], ["O", 0.1092, 0.4472, 0.6715], ["O", 0.0255, 0.9221, 0.1001], ["Ta", 0.3382, 0.1806, 0.891], ["O", 0.4502, 0.3647, 0.2714], ["O", 0.7903, 0.2782, 0.8553], ["O", 0.5055, 0.1938, 0.8632], ["O", 0.6505, 0.4597, 0.1897], ["O", 0.8231, 0.6618, 0.6427], ["O", 0.6273, 0.4206, 0.8874], ["Ta", 0.134, 0.8581, 0.5109], ["O", 0.8962, 0.9048, 0.7881], ["Ta", 0.9024, 0.9356, 0.9704], ["O", 0.0398, 0.3638, 0.3927], ["O", 0.1977, 0.708, 0.5338], ["O", 0.5048, 0.1464, 0.1868], ["O", 0.9633, 0.7685, 0.9538], ["Ta", 0.1055, 0.6999, 0.9169], ["Ta", 0.7366, 0.8634, 0.3226], ["O", 0.5117, 0.7556, 0.5415], ["O", 0.1599, 0.7168, 0.0807], ["Ta", 0.2058, 0.4346, 0.0903], ["Ta", 0.8564, 0.099, 0.2536], ["O", 0.6782, 0.183, 0.6612], ["Ta", 0.1271, 0.8386, 0.1944], ["O", 0.5337, 0.9047, 0.0903], ["O", 0.3492, 0.0934, 0.0341], ["Ta", 0.0301, 0.5531, 0.3311], ["O", 0.2083, 0.5371, 0.3625], ["O", 0.7494, 0.7628, 0.4532], ["Ta", 0.1902, 0.3987, 0.8044], ["O", 0.3369, 0.4955, 0.7992], ["O", 0.0543, 0.6539, 0.7579], ["O", 0.6763, 0.8192, 0.6898], ["O", 0.2595, 0.0548, 0.8236], ["O", 0.0792, 0.498, 0.1716], ["Ta", 0.5135, 0.797, 0.7423], ["Ta", 0.4963, 0.5213, 0.2094], ["O", 0.4625, 0.5916, 0.3486], ["O", 0.5528, 0.9971, 0.5265], ["Ge", 0.9335, 0.2149, 0.8329], ["O", 0.8531, 0.4239, 0.0599], ["Ta", 0.4524, 0.2139, 0.3287], ["Ta", 0.624, 0.2794, 0.7856], ["O", 0.1355, 0.9148, 0.3553], ["Ge", 0.4479, 0.5013, 0.6948], ["Ta", 0.6365, 0.7681, 0.0398], ["Ta", 0.1337, 0.2362, 0.3393], ["O", 0.1292, 0.9375, 0.6603], ["O", 0.0223, 0.1394, 0.2622], ["O", 0.5672, 0.8547, 0.3293], ["O", 0.6567, 0.5229, 0.4881], ["Ta", 0.2767, 0.9089, 0.7368], ["O", 0.9525, 0.0859, 0.9132], ["O", 0.5602, 0.6103, 0.7074], ["Ta", 0.8421, 0.8519, 0.6475], ["O", 0.8341, 0.0441, 0.1047], ["O", 0.0902, 0.1733, 0.4935], ["O", 0.8719, 0.5072, 0.2941], ["O", 0.571, 0.2201, 0.4413], ["Ge", 0.7952, 0.4096, 0.2045], ["O", 0.0502, 0.3097, 0.8622], ["O", 0.4031, 0.0203, 0.3299], ["O", 0.8352, 0.1881, 0.4531], ["O", 0.8004, 0.2602, 0.2331], ["O", 0.5361, 0.6578, 0.1193], ["O", 0.2814, 0.2703, 0.7519], ["O", 0.2949, 0.2151, 0.3864], ["O", 0.2619, 0.3161, 0.9673], ["O", 0.7412, 0.7818, 0.1818], ["O", 0.1966, 0.3024, 0.1922], ["O", 0.1509, 0.5195, 0.9393], ["O", 0.3527, 0.7518, 0.7258], ["O", 0.45, 0.9491, 0.7516]]}, "structure_after_r2scan": {"lattice_angstrom": [[11.179, 0.001, 0.029], [0.001, 11.337, -0.113], [0.029, -0.113, 11.457]], "sites_fractional": [["O", 0.8746, 0.5048, 0.8074], ["Ta", 0.776, 0.4801, 0.9307], ["Ta", 0.6616, 0.6577, 0.5571], ["O", 0.0457, 0.7109, 0.2876], ["Ta", 0.3216, 0.6271, 0.4417], ["O", 0.7093, 0.0431, 0.3415], ["O", 0.8757, 0.4105, 0.5932], ["Ta", 0.4192, 0.999, 0.1548], ["O", 0.198, 0.8195, 0.8662], ["O", 0.7349, 0.6319, 0.9804], ["Ta", 0.9581, 0.2695, 0.5478], ["O", 0.7485, 0.8816, 0.969], ["O", 0.3135, 0.9229, 0.5593], ["O", 0.9785, 0.8254, 0.5393], ["O", 0.8942, 0.9383, 0.3082], ["Ta", 0.9606, 0.5482, 0.6538], ["O", 0.3749, 0.5207, 0.5543], ["O", 0.9439, 0.189, 0.6877], ["Ta", 0.4465, 0.8948, 0.4405], ["O", 0.3336, 0.7836, 0.3717], ["O", 0.5221, 0.3707, 0.6856], ["Ta", 0.6832, 0.107, 0.5137], ["O", 0.3465, 0.5033, 0.1236], ["O", 0.5433, 0.7645, 0.8988], ["O", 0.2756, 0.9077, 0.1629], ["O", 0.006, 0.5808, 0.4981], ["O", 0.7947, 0.9887, 0.5698], ["O", 0.0904, 0.4144, 0.6662], ["O", 0.0238, 0.9185, 0.097], ["Ta", 0.3334, 0.1768, 0.8938], ["O", 0.4596, 0.3662, 0.2731], ["O", 0.7855, 0.2821, 0.8601], ["O", 0.5012, 0.1951, 0.8617], ["O", 0.6539, 0.46, 0.1765], ["O", 0.825, 0.6629, 0.6402], ["O", 0.6218, 0.4263, 0.8871], ["Ta", 0.1419, 0.8603, 0.5072], ["O", 0.8986, 0.9005, 0.7859], ["Ta", 0.9034, 0.9337, 0.9675], ["O", 0.0407, 0.3677, 0.3916], ["O", 0.1994, 0.709, 0.5346], ["O", 0.5091, 0.1448, 0.1886], ["O", 0.9645, 0.7647, 0.9465], ["Ta", 0.109, 0.6935, 0.9187], ["Ta", 0.7421, 0.8621, 0.3229], ["O", 0.5099, 0.7561, 0.5343], ["O", 0.1575, 0.7158, 0.081], ["Ta", 0.2032, 0.4297, 0.0915], ["Ta", 0.8574, 0.0992, 0.2526], ["O", 0.678, 0.1883, 0.6629], ["Ta", 0.1234, 0.8393, 0.1959], ["O", 0.5338, 0.9012, 0.0934], ["O", 0.3533, 0.0909, 0.0332], ["Ta", 0.0304, 0.5536, 0.3332], ["O", 0.2118, 0.5407, 0.3597], ["O", 0.7528, 0.7637, 0.4523], ["Ta", 0.1814, 0.3952, 0.8023], ["O", 0.3237, 0.4992, 0.7877], ["O", 0.0658, 0.632, 0.7599], ["O", 0.6759, 0.8205, 0.684], ["O", 0.2482, 0.0517, 0.8295], ["O", 0.077, 0.4958, 0.1753], ["Ta", 0.5154, 0.7993, 0.745], ["Ta", 0.4974, 0.5208, 0.2056], ["O", 0.465, 0.5979, 0.3418], ["O", 0.5549, 0.0016, 0.5288], ["Ge", 0.9295, 0.2168, 0.8376], ["O", 0.859, 0.4193, 0.0596], ["Ta", 0.4577, 0.2163, 0.3296], ["Ta", 0.6175, 0.2844, 0.7865], ["O", 0.1336, 0.9189, 0.3549], ["Ge", 0.4418, 0.5046, 0.6894], ["Ta", 0.6376, 0.7636, 0.0405], ["Ta", 0.1349, 0.2382, 0.3415], ["O", 0.1276, 0.9343, 0.6613], ["O", 0.0248, 0.1383, 0.2633], ["O", 0.5704, 0.8593, 0.3301], ["O", 0.654, 0.5251, 0.4812], ["Ta", 0.2731, 0.9077, 0.7393], ["O", 0.9446, 0.0857, 0.9109], ["O", 0.5575, 0.6123, 0.7015], ["Ta", 0.8457, 0.8523, 0.6439], ["O", 0.8349, 0.0444, 0.1051], ["O", 0.0936, 0.1793, 0.4938], ["O", 0.8694, 0.51, 0.2949], ["O", 0.5761, 0.2217, 0.4425], ["Ge", 0.7986, 0.4092, 0.2021], ["O", 0.0459, 0.3099, 0.8766], ["O", 0.4035, 0.0221, 0.3307], ["O", 0.8408, 0.1922, 0.462], ["O", 0.803, 0.262, 0.2376], ["O", 0.5328, 0.6564, 0.115], ["O", 0.2747, 0.2664, 0.7557], ["O", 0.2992, 0.2228, 0.3871], ["O", 0.2615, 0.3131, 0.9682], ["O", 0.7414, 0.7807, 0.1814], ["O", 0.1975, 0.3, 0.1928], ["O", 0.1501, 0.514, 0.9437], ["O", 0.3549, 0.7523, 0.7207], ["O", 0.4486, 0.9503, 0.7598]]}, "run_times": ["r²SCAN and HSE06 on the channel's crystal in our DFT code (4 atoms): 11 s on 16 vCPUs (Intel Xeon).", "melt, quench and vibrations of the glass with PET-MAD, 6 runs (100 atoms): 2,168 to 2,248 s each on 4 vCPUs (AMD EPYC).", "r²SCAN relaxation of the glass in our DFT code, 6 runs (100 atoms): 132 to 803 s each on 16 vCPUs (AMD EPYC, Intel Xeon).", "levels of the glass in our DFT code, once with HSE06 and twice with dielectric-dependent PBE0, 6 runs (100 atoms): 270 to 568 s each on 16 vCPUs (AMD EPYC, Intel Xeon).", "melt and quench of the insulator on the channel with PET-MAD, 10 runs (284 atoms): 1,130 to 1,879 s each on 16 vCPUs (AMD EPYC).", "r²SCAN relaxation of the stack in our DFT code, 10 runs (374 atoms): 393 to 1,088 s each on 16 vCPUs (AMD EPYC, Intel Xeon)."]}